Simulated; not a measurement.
{"formula": "BaCdP4O12", "space_group": "P2_1/c", "property": "orbital make-up of the electronic states", "method": {"name": "r²SCAN, with Löwdin's projections of the states", "program": "our DFT code", "known_error": "In our tests on 61 crystals, our DFT code and VASP agreed within 0.05 eV on a centre and 1 point on a share nine times in ten, but another choice of orbitals often changes a share by 10 to 60% of itself, and typically moves a centre by 0.1 eV, or by 0.3 for an early metal's d and 0.7 for a metal's p."}, "notes": ["Our DFT code projects the states on free atoms' orbitals, made orthogonal by Löwdin's method, and our own script averages over energy, so counts and shares are approximate.", "A shell's centre is the mean energy of the middle 80% of its filled states, over all its element's atoms, and its marks are the means around their 10% and 90% points. Its count includes its share of the bonds, so a formally empty shell has one too.", "What a shell has below the lowest energy that is counted, as in the 2s bands of N, O and F, is left out, so its count can be short.", "In our tests against measurement (in arXiv:1505.05245 and arXiv:2007.11150), r²SCAN put the d states of Zn and Cd 1.6 to 3.2 eV too high.", "Energies are from the valence-band top, and states are counted down to −12 eV, or −17 for Ba 5p and Cd 4d. A shell may have gaps between its marks, so its centre is a mean and needn't be a level. Weight in a distant band can pull a mark far out, and the centre too.", "The shares of the highest filled and the lowest empty state are means over any states that are degenerate with them. Those within 0.3 eV can differ, since a flatter band nearby can outweigh that state.", "The empty d shell of Ba is projected on for the shares, and not for the counts.", "The d shell of Ba is wide enough to take in part of the neighbours' states, so its weight in the filled states can be too high.", "These states are calculated without spin–orbit coupling, which would split Ba 5p.", "The remaining notes are on the crystal's structure and ground state.", "The gap in r²SCAN is typically 20 to 30% too narrow, by our tests."], "caution": "Some of these results are doubtful; see the notes after them.", "values": {"filled_shells": {"Ba 5p": {"electrons_per_atom": 6.0, "centre_eV": -9.53, "lower_mark_eV": -9.7, "upper_mark_eV": -8.1}, "Cd 4d": {"electrons_per_atom": 10.0, "centre_eV": -5.37, "lower_mark_eV": -6.4, "upper_mark_eV": -3.2}, "P 3p": {"electrons_per_atom": 1.1, "centre_eV": -5.48, "lower_mark_eV": -10.0, "upper_mark_eV": -1.7}, "O 2p": {"electrons_per_atom": 5.1, "centre_eV": -2.65, "lower_mark_eV": -7.2, "upper_mark_eV": -0.4}}, "shares_within_0.3_eV_of_the_valence_band_top_percent": {"O 2p": 95, "Cd 4d": 1, "P 3p": 1, "the rest": 2}, "shares_within_0.3_eV_of_the_conduction_band_bottom_percent": {"O 2p": 5, "P 3p": 1, "Ba 5d": 1, "the rest": 93}, "shares_of_the_highest_filled_state_percent": {"O 2p": 95, "Cd 4d": 2, "P 3p": 1, "the rest": 2}, "shares_of_the_lowest_empty_state_percent": {"O 2p": 3, "Ba 5d": 1, "P 3p": 1, "the rest": 95}}, "structure": {"cell": {"a": 7.247, "b": 9.256, "c": 16.575, "beta": 115.21}, "sites": [["Ba", "4e", 0.1485, 0.1084, 0.1331], ["Cd", "4e", 0.3463, 0.7311, 0.8424], ["P", "4e", 0.0831, 0.1009, 0.3232], ["P", "4e", 0.2786, 0.7494, 0.0404], ["P", "4e", 0.3096, 0.5193, 0.1736], ["P", "4e", 0.3123, 0.1639, 0.9415], ["O", "4e", 0.0212, 0.7065, 0.2505], ["O", "4e", 0.0751, 0.5077, 0.1556], ["O", "4e", 0.1414, 0.6547, 0.5623], ["O", "4e", 0.1856, 0.0451, 0.8864], ["O", "4e", 0.1991, 0.1814, 0.4161], ["O", "4e", 0.2148, 0.7219, 0.9434], ["O", "4e", 0.2277, 0.0019, 0.3074], ["O", "4e", 0.2997, 0.5937, 0.0851], ["O", "4e", 0.3753, 0.1326, 0.6713], ["O", "4e", 0.3922, 0.1551, 0.0409], ["O", "4e", 0.4258, 0.6096, 0.2539], ["O", "4e", 0.4954, 0.1886, 0.9122]], "relaxed_in": "r²SCAN", "starting_structure": "a calculated one from the Materials Project"}, "ground_state": {"method": "r²SCAN", "program": "our DFT code", "energy_above_hull_meV_per_atom": 0, "magnetic_order": "none"}, "notes_on_the_results": {"notes": ["The highest energy at which Ba 5p holds most of the states is −9.37 eV, with no empty range between that and the next filled states.", "The rest of the states lies in shells that aren't named, such as most elements' outer s, or in no orbital, as between the atoms. At the conduction-band bottom it is so large that the named shells are a poor description. Most metals' empty p shells aren't projected on, so their neighbours' counts and shares take in part of that weight."]}, "run_times": {"this_property": ["Our DFT code, r²SCAN single point with density of states, 2 runs (72 atoms, 36 k-points, 192-point k-mesh for the density of states): 3.6 to 8.8 min each on 16 vCPUs.", "Of these, the runs added for the analysis of the shells (methods run: r²SCAN) used 58 vCPU-minutes.", "Of these, the runs added for the analysis of the band edges (methods run: r²SCAN) used 2.3 vCPU-hours.", "A calculation may also rest on runs that weren't added for it."]}}